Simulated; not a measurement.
{"formula": "NiCuSb2", "space_group": "P-3m1", "property": "Bader charges", "method": {"name": "r²SCAN, with Bader's analysis of the density", "program": "our DFT code", "known_error": "In our tests on over 100 crystals, our DFT code's and VASP's mean charges of an element differed by 0.01 e in the median, and by about 0.3 e at most, in perchlorates, where our DFT code's match a calculation with all the electrons."}, "notes": ["A Bader charge is not an oxidation state: in a salt it's usually smaller, and in an alloy it also counts how the atoms share the space.", "Our own script averages the atoms' charges, and gives any maximum of the density on a bond between two like atoms of a non-metal or metalloid to those atoms.", "Electrons between the atoms, as in an electride, count as an atom's unless the density has a maximum there.", "The values leave out spin–orbit coupling."], "values": {"mean_charges_e": {"Ni": -0.25, "Cu": 0.03, "Sb": 0.11}, "mean_basin_volumes_Å3": {"Ni": 13.0, "Cu": 13.5, "Sb": 23.3}}, "structure": {"cell": {"a": 4.064, "c": 5.109}, "sites": [["Ni", "1a", 0, 0, 0], ["Cu", "1b", 0, 0, 0.5], ["Sb", "2d", "1/3", "2/3", 0.2255]], "relaxed_in": "r²SCAN", "starting_structure": "a measured one from the Crystallography Open Database"}, "ground_state": {"method": "r²SCAN", "program": "our DFT code", "energy_above_hull_meV_per_atom": 14, "magnetic_order": "none"}, "run_times": {"this_property": ["Our DFT code, r²SCAN single point with Bader charges (4 atoms, 3,328 k-points): 28 s on 4 vCPUs (AMD EPYC)."]}}